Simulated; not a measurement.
{"material": "amorphous In₅₀Sn₅₀ oxide", "nominal_atomic_percent": {"In": 18.18, "O": 63.64, "Sn": 18.18}, "how_its_cells_were_made": "The learned potential PET-MAD-S 1.6 cooled 6 melts of about 99 atoms (starting temperature 3500 to 3900 K) at 76 to 690 K/ps, with its pressure corrected to DFT's, to 45% of their starting temperature, and then to 300 K in a few ps. VASP, in r²SCAN+rVV10 without spin, then relaxed each glass's atoms and volume at 0 K. Springs kept the hot anions from pairing. So fast a quench leaves more disorder than a real glass has, and the composition may really crystallise or unmix.", "cells": 6, "density": {"method": "The volume that VASP's r²SCAN+rVV10 gave after the learned potential's quench.", "known_error": "It was 4% from the measured density (root mean square) in 45 oxide glasses and dense films.", "g_per_cm3": 6.79}, "thermal_conductivity": {"method": "Calculated by the harmonic theory of Allen and Feldman, in r²SCAN+rVV10 without spin, by our plane-wave PAW DFT code. That relaxed each cell's atoms again at its volume, to 0.003 eV/Å, and found its force constants by perturbation theory, at 500 eV and Γ. They were interpolated to 4×4×4 wavevectors, with the long-ranged forces of the Born charges. A mode's diffusivity sums its couplings to the others by the heat flux, and we gave that sum's delta function a Gaussian's standard deviation of 1 to 1.1 meV, which is four spacings of the lower half of the modes. The modes have Bose–Einstein statistics, and the structure is frozen at every temperature. Anharmonicity, the long free paths of sound waves, any electrons' heat and a film's interfaces are left out.", "known_error": "It usually reads low, and it failed its check on films. For about 55 bulk oxide glasses at room temperature, it gave a median 0.8 of the measured value, and 0.65 to 1.1 for eight in ten. About a quarter of those were measured as diffusivities, which we multiplied by our own heat capacities. For 19 oxide and nitride films the median was 0.8 too, but that range was 0.5 to 1.6, and it predicted the changes between one laboratory's films no better than assuming none. In–Zn and In–Ga–Zn oxides read 0.45 to 0.75, and no oxide of Hf or Zr could be checked. Other temperatures are nearly unchecked, and the cold values can be much lower still, as Si₃N₄'s was at 100 K.", "numerical_tests": "In tests on three to fourteen oxide cells each, other k-points, a higher cutoff or HSE06 moved the value at 300 K by under 2%. Twice the atoms moved Al₂O₃'s by 2%, and SiO₂'s by −1 ± 8%. VASP's force constants, with our own sum, agreed within 3% in two cells.", "cautions": ["Some of these results are doubtful; see the notes after them."], "at_300_k_w_per_m_k": 0.8, "its_standard_error_over_the_cells": 0.01, "by_cell_at_300_k_w_per_m_k": {"1": 0.832, "2": 0.819, "3": 0.756, "4": 0.817, "5": 0.759, "6": 0.815}, "thermal_diffusivity_at_300_k_mm2_per_s": 0.322, "by_temperature_w_per_m_k": {"100 K": 0.439, "150 K": 0.582, "200 K": 0.682, "250 K": 0.751, "300 K": 0.8, "400 K": 0.859, "500 K": 0.891, "600 K": 0.91}, "notes_on_the_results": {"cautions": ["In cell 3, the Bragg reflections are near or over our limit for a glass, so there may be some crystalline order.", "In cell 5, some interpolated modes away from Γ are imaginary, and are left out."]}}, "minimum_thermal_conductivity": {"method": "Cahill and Pohl's formula, for comparison, with the speeds of sound from Voigt's averages of VASP's r²SCAN+rVV10 elastic constants. For those a learned potential proposed how the ions follow a strain.", "known_error": "For about 75 oxides and nitrides, the value at 300 K was a median 1.0 times the measured one, and 0.7 to 1.6 for eight in ten. Such cells' Young's moduli average about a fifth under the measured ones, so the speeds are probably a tenth low.", "longitudinal_and_transverse_speeds_km_per_s": [5.07, 2.52], "at_300_k_w_per_m_k": 0.92, "at_high_temperature_w_per_m_k": 1.0}, "thermodynamics": {"method": "Our harmonic sums over the same r²SCAN+rVV10 modes of our DFT code, at constant volume.", "known_error": "They weren't checked against measurements. They leave out anharmonicity, expansion, the glass transition and the configurational entropy.", "heat_capacity_j_per_g_k": {"100 K": 0.159, "150 K": 0.234, "200 K": 0.292, "250 K": 0.335, "300 K": 0.366, "400 K": 0.405, "500 K": 0.427, "600 K": 0.44}, "vibrational_entropy_at_300_k_j_per_k_and_mole_of_atoms": 21.0, "zero_point_energy_mev_per_atom": 64.7}, "vibrations": {"method": "Our sums over the same harmonic r²SCAN+rVV10 modes and Allen–Feldman diffusivities of our DFT code, with the cells pooled. A participation ratio is 1 where all atoms share a mode's energy equally.", "known_error": "They weren't checked against measurements. In four cells of various glasses, VASP's wavenumbers agreed within about 5 cm⁻¹ (root mean square). So small a cell describes the lowest band poorly, and overstates a localised mode's participation ratio.", "columns": ["per cent of the modes", "their mean diffusivity in mm²/s", "per cent of the conductivity at 300 K", "their mean participation ratio at Γ", "per cent of the infrared intensity at Γ, by the Born charges of every cell"], "by_wavenumber_per_cm": {"0 to 50": [1.7, 0.912, 6.3, 0.18, 0.3], "50 to 100": [8.5, 0.481, 16.3, 0.26, 1.2], "100 to 150": [11.0, 0.425, 18.3, 0.31, 2.4], "150 to 200": [9.8, 0.389, 14.4, 0.36, 4.7], "200 to 250": [9.1, 0.29, 9.7, 0.38, 6.7], "250 to 300": [7.5, 0.221, 5.8, 0.35, 8.6], "300 to 350": [6.4, 0.214, 4.5, 0.3, 9.5], "350 to 400": [5.9, 0.223, 4.1, 0.26, 10.4], "400 to 450": [6.4, 0.261, 4.8, 0.27, 14.8], "450 to 500": [6.6, 0.271, 4.8, 0.29, 12.0], "500 to 550": [6.3, 0.267, 4.1, 0.27, 9.1], "550 to 600": [5.9, 0.228, 3.0, 0.23, 7.2], "600 to 650": [5.4, 0.199, 2.2, 0.21, 5.4], "650 to 700": [4.3, 0.161, 1.2, 0.15, 4.1], "700 to 750": [3.7, 0.084, 0.5, 0.09, 2.2], "750 to 800": [1.2, 0.051, 0.1, 0.04, 1.1], "800 to 850": [0.2, 0.006, 0.0, 0.02, 0.2], "850 to 900": [0.1, 0.018, 0.0, 0.01, 0.2]}}, "dielectric_response": {"method": "Perturbation theory in r²SCAN+rVV10 by our DFT code, on a shifted 2×2×2 mesh, with the ions' part from the harmonic modes at Γ. One soft mode can dominate that part in a cell, so these are medians over every cell.", "known_error": "These weren't themselves checked against measurements. In 356 oxide cells both constants were a median 2% above those of a method in VASP, whose static constant erred by about 25% against measured oxides. That one was 1.6 to 1.8 times too high for five of nine films with much La or Zr, and only 0.4 to 0.6 of the four highest measured constants, those of Nb₂O₅, SrTa₂O₆, LaLuO₃ and a bismuth borate.", "electronic_dielectric_constant": 4.44, "static_dielectric_constant": 16.0, "mean_born_charges_e": {"In": 3.35, "O": -2.12, "Sn": 4.08}}, "notes_on_the_results": {"remarks": ["2 of the 6 melts showed Bragg peaks at first, and ended amorphous only when cooled again, faster."]}, "run_times": ["r²SCAN+rVV10 relaxation, perturbation theory with a field and Allen–Feldman sums in our DFT code, 6 runs (99 atoms): 600 to 869 s each on 16 vCPUs (AMD EPYC)."]}